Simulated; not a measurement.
{"formula": "Ga2ZrF6", "space_group": "C2/m", "property": "lattice thermal conductivity", "of": {"temperature_K": 300}, "method": {"name": "harmonic phonons by finite displacements in r²SCAN+rVV10", "program": "Our DFT code for the forces and phonopy 4.13 for the interpolation, with our own scripts for the force constants and sums", "known_error": "In our tests of r²SCAN, 11 of 136 crystals with a measured structure had an imaginary mode, and in 7 crystals whose lowest mode was at 20i to 73i cm⁻¹, VASP's lay within 9 cm⁻¹ of it."}, "notes": ["The remaining notes are on the crystal's structure and ground state.", "The gap of a halide in r²SCAN+rVV10 is typically 25 to 35% too narrow, by our tests."], "caution": "Some of these results are doubtful; see the notes after them.", "values": {"conductivity_W_per_m_K": null}, "structure": {"cell": {"a": 9.456, "b": 5.629, "c": 5.795, "beta": 89.65}, "sites": [["Ga", "4i", 0.342, 0, 0.4289], ["Zr", "2a", 0, 0, 0], ["F", "4i", 0.135, 0, 0.2667], ["F", "8j", 0.1139, 0.2543, 0.8385]], "relaxed_in": "r²SCAN+rVV10", "starting_structure": "a calculated one from the Alexandria database"}, "ground_state": {"method": "r²SCAN+rVV10", "program": "our DFT code", "energy_above_hull_meV_per_atom": 177, "magnetic_order": "none"}, "notes_on_the_results": {"notes": ["No conductivity was calculated, since the Boltzmann equation needs every phonon to be real.", "There are imaginary modes at 2 of the 6 wavevectors that were calculated. The lowest calculated mode is 41i cm⁻¹ at Γ. It has 76% of its kinetic energy on F and 24% on Ga. F moves furthest. So the crystal would distort at 0 K, unless zero-point motion prevents it. Heat can make such a structure stable, which harmonic phonons can't show."]}, "run_times": {"this_property": ["Our DFT code, r²SCAN+rVV10 single point, 19 runs (9 atoms, 144 k-points): 12 to 37 s each on 4 vCPUs (Intel Xeon), summing to 11 min.", "Our DFT code, r²SCAN+rVV10 single point, 57 runs (18 atoms, 72 k-points): 5 to 40 s each on 16 vCPUs, summing to 14 min.", "Our DFT code, r²SCAN DFPT permittivity and Born charges with their ground state (9 atoms, 90 k-points, further k-points of its own for the field's response): 14 s on 16 vCPUs (AMD EPYC).", "phonopy, phonon spectrum and thermal properties from given force constants (9 atoms): 2 s on 4 vCPUs (Intel Xeon).", "phonopy, phonon density of states from given force constants (9 atoms): 2 s on 4 vCPUs (Intel Xeon).", "Together these used 4.5 vCPU-hours."]}}